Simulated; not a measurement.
{"material": "amorphous Hf₉₀Mg₁₀ oxynitride with 15% N", "family": "amorphous high-κ oxides", "design": {"base": "Hf", "second": "Mg", "second_percent": 10, "third": null, "third_percent": 0, "fourth": null, "fourth_percent": 0, "nitrogen": 15}, "nominal_atomic_percent": {"Hf": 32.52, "Mg": 3.61, "N": 9.58, "O": 54.29}, "method": "One cell of this glass, which learned potentials quenched from the melt and DFT then relaxed. One cell's values scatter about the glass's. Springs kept the hot anions from pairing. So fast a quench leaves more disorder than a real glass has, and the composition may really crystallise or unmix. VASP then calculated the cells in r²SCAN+rVV10 at one k-point, without spin. A cell counts as relaxed if no force is over 0.15 eV/Å. A learned potential proposes how the ions follow a strain or a field, and directions in which it slides are pinned. That can leave one cell's modulus a fifth too high. The moduli are Voigt's averages, an upper bound. Neighbours are counted within 1.32 times the cation's usual distance to its three nearest anions, and their means are over the cations. The mean bond length averages each kind of bond's median. The formation energy is from the elements' crystals and molecules, whose runs had their own cutoff and k-meshes, with no correction. The electrons' responses are plain r²SCAN's. The spectrum is of independent electrons on a finer mesh, with the empty bands raised by HSE06's shift. Tauc's line is fitted where α is 30,000 to 200,000 per cm, and no gap is given where it ends well below the cells' lowest transitions. The index is at 633 nm, from ε∞ in a finite field, with that spectrum's dispersion.", "check_against_measurements": {"summary": "Against measurements on dense films and bulk glasses of oxides and oxynitrides, this method's mean error, and its root-mean-square error in a change, were: density 1% low and 5% (45 cases); Young's modulus 18% low and 21% (29 cases); index 1% high and 3% (34 cases); dielectric constant κ 3% low and 37% (76 cases); Tauc gap 13% low and 23% (31 cases, and 1 with no value). Over amorphous materials of all sorts, they were 1% high and 2% for 50 bond lengths, and 1% high and 13% for 53 coordination numbers. No formation energy or thermal conductivity was compared.", "properties": {"density": {"bar": "met", "least_change_taken_as_resolved": "12%"}, "Young's modulus": {"bar": "missed, with an error in a change of 21% (23% among films), against a bar of 11% and 64% for predicting no change", "least_change_taken_as_resolved": "26%"}, "refractive index": {"bar": "missed, with an error in a change of 4.1% among films, against a bar of 3.5% and 19% for predicting no change", "least_change_taken_as_resolved": "7%"}, "dielectric constant κ": {"bar": "missed, with an error in a change of 37% (45% among films), against a bar of 15% and 90% for predicting no change", "least_change_taken_as_resolved": "57%"}, "Tauc gap": {"bar": "missed, with an error in a change of 23%, against a bar of 9% and 39% for predicting no change", "least_change_taken_as_resolved": "26%"}, "mean bond length": {"bar": "missed, with an error in a change of 2.7% among films, against a bar of 2% and 22% for predicting no change", "least_change_taken_as_resolved": "4%"}, "mean coordination number": {"bar": "missed, with an error in a change of 13% (15% among films), against a bar of 10% and 69% for predicting no change", "least_change_taken_as_resolved": "17%"}}}, "atoms_in_the_cell": {"Hf": 34, "Mg": 4, "N": 10, "O": 57}, "density_g_per_cm3": 8.863, "youngs_modulus_gpa": 135.321, "mean_coordination": 5.947, "mean_bond_length_angstrom": 2.101, "formation_energy_ev_per_atom": -3.334, "static_dielectric_constant": 17.572, "refractive_index": 2.128, "tauc_gap_ev": 4.416, "bulk_modulus_gpa": 128.332, "shear_modulus_gpa": 51.093, "electronic_dielectric_constant": 4.36, "hse06_gap_between_levels_at_gamma_ev": 4.398, "failures": [], "structure_from_the_learned_potential": {"cubic_cell_side_angstrom": 11.056, "positions_angstrom": {"Hf": [[9.274, 2.732, 9.659], [7.29, 3.066, 6.085], [10.61, 4.241, 4.551], [4.026, 3.241, 6.809], [6.2, 4.775, 8.809], [2.576, 8.067, 0.893], [7.317, 4.142, 0.672], [2.242, 0.692, 6.608], [5.853, 0.431, 7.551], [0.071, 0.953, 4.519], [7.588, 8.422, 7.282], [3.627, 10.42, 9.84], [8.524, 1.789, 2.378], [2.001, 6.242, 5.512], [5.549, 3.095, 3.285], [0.227, 2.906, 1.117], [8.235, 10.841, 10.289], [0.529, 5.492, 10.312], [4.193, 8.531, 6.591], [10.79, 6.73, 2.299], [10.26, 9.79, 2.026], [5.53, 1.679, 10.823], [5.594, 6.295, 2.492], [1.016, 8.989, 6.983], [4.248, 0.007, 4.585], [8.474, 7.352, 4.42], [6.299, 7.799, 10.744], [3.222, 6.314, 8.899], [0.412, 10.738, 9.936], [7.51, 10.993, 4.875], [2.497, 0.903, 2.053], [0.795, 3.707, 7.416], [9.595, 7.845, 9.873], [5.231, 10.121, 1.681]], "Mg": [[5.641, 5.864, 5.819], [9.248, 5.423, 7.353], [2.509, 4.88, 2.352], [1.793, 9.191, 3.855]], "N": [[2.876, 9.835, 5.709], [2.515, 7.596, 7.497], [4.26, 1.235, 6.259], [3.934, 0.584, 0.607], [7.509, 1.086, 6.517], [0.991, 8.286, 2.155], [9.35, 8.241, 2.823], [2.117, 6.735, 10.553], [9.886, 0.805, 9.511], [9.135, 3.082, 0.864]], "O": [[9.278, 0.258, 3.821], [9.903, 3.539, 7.936], [2.324, 2.373, 7.743], [1.815, 4.888, 8.719], [0.689, 4.937, 1.307], [0.887, 1.017, 0.564], [9.594, 5.757, 3.69], [7.985, 4.454, 9.777], [1.203, 5.555, 3.754], [0.728, 10.822, 2.97], [7.284, 2.108, 4.074], [4.639, 9.668, 8.25], [10.367, 9.493, 0.003], [5.189, 6.503, 9.565], [10.738, 9.031, 8.555], [2.146, 1.036, 4.519], [0.34, 2.59, 5.704], [2.515, 4.338, 6.017], [7.792, 7.313, 8.99], [0.166, 3.433, 10.209], [4.653, 1.025, 9.139], [3.877, 6.899, 5.222], [0.141, 5.276, 6.254], [5.997, 8.265, 1.766], [7.411, 1.672, 9.897], [10.432, 2.567, 3.157], [1.936, 10.672, 8.412], [5.69, 10.121, 5.887], [4.25, 1.57, 3.185], [6.067, 10.72, 3.419], [5.587, 3.724, 10.598], [0.344, 10.829, 6.141], [8.898, 7.106, 6.401], [8.929, 3.91, 5.423], [5.882, 2.891, 7.799], [4.364, 4.601, 2.847], [4.459, 5.066, 7.667], [10.368, 6.226, 8.898], [2.036, 2.851, 2.095], [0.834, 7.974, 5.282], [8.162, 9.202, 5.405], [2.023, 9.743, 10.847], [8.868, 0.183, 1.279], [6.886, 4.569, 2.614], [6.585, 2.281, 1.55], [3.669, 6.815, 2.004], [4.46, 8.89, 10.973], [7.36, 10.116, 8.478], [6.688, 6.123, 0.69], [6.584, 6.724, 4.205], [5.474, 3.791, 5.276], [10.156, 6.68, 0.358], [7.229, 4.964, 7.093], [6.387, 10.864, 0.222], [8.011, 8.836, 10.859], [3.422, 10.027, 2.808], [5.952, 7.522, 6.847]]}}, "structure_relaxed_by_dft": {"cubic_cell_side_angstrom": 11.058, "positions_angstrom": {"Hf": [[9.273, 2.733, 9.657], [7.297, 3.061, 6.08], [10.646, 4.229, 4.562], [4.039, 3.249, 6.821], [6.212, 4.793, 8.803], [2.587, 8.085, 0.901], [7.316, 4.149, 0.669], [2.218, 0.727, 6.597], [5.852, 0.425, 7.554], [0.065, 0.954, 4.507], [7.603, 8.412, 7.299], [3.619, 10.428, 9.834], [8.512, 1.79, 2.386], [2.011, 6.252, 5.533], [5.543, 3.1, 3.286], [0.223, 2.906, 1.105], [8.231, 10.841, 10.298], [0.529, 5.504, 10.329], [4.197, 8.533, 6.569], [10.811, 6.72, 2.322], [10.255, 9.794, 2.028], [5.531, 1.69, 10.823], [5.606, 6.307, 2.486], [1.005, 8.998, 6.968], [4.237, 0.019, 4.583], [8.491, 7.345, 4.445], [6.298, 7.805, 10.739], [3.225, 6.327, 8.902], [0.407, 10.723, 9.92], [7.504, 10.984, 4.873], [2.482, 0.893, 2.039], [0.804, 3.708, 7.446], [9.6, 7.842, 9.894], [5.227, 10.129, 1.682]], "Mg": [[5.65, 5.869, 5.819], [9.275, 5.413, 7.356], [2.504, 4.86, 2.36], [1.794, 9.201, 3.86]], "N": [[2.859, 9.842, 5.7], [2.51, 7.592, 7.47], [4.244, 1.241, 6.256], [3.94, 0.579, 0.6], [7.504, 1.076, 6.524], [0.983, 8.294, 2.153], [9.376, 8.232, 2.845], [2.121, 6.758, 10.555], [9.881, 0.802, 9.516], [9.14, 3.075, 0.862]], "O": [[9.275, 0.249, 3.819], [9.895, 3.526, 7.923], [2.345, 2.383, 7.767], [1.819, 4.904, 8.737], [0.689, 4.932, 1.308], [0.881, 1.017, 0.562], [9.619, 5.759, 3.736], [7.987, 4.456, 9.778], [1.21, 5.551, 3.764], [0.723, 10.824, 2.966], [7.267, 2.1, 4.089], [4.623, 9.655, 8.246], [10.35, 9.5, 11.054], [5.189, 6.51, 9.573], [10.738, 9.035, 8.564], [2.147, 1.029, 4.499], [0.392, 2.561, 5.736], [2.518, 4.341, 6.035], [7.772, 7.305, 9.016], [0.166, 3.444, 10.199], [4.664, 1.016, 9.142], [3.885, 6.899, 5.208], [0.153, 5.263, 6.272], [5.995, 8.266, 1.755], [7.416, 1.678, 9.902], [10.439, 2.57, 3.163], [1.923, 10.677, 8.391], [5.683, 10.139, 5.88], [4.25, 1.577, 3.174], [6.062, 10.721, 3.416], [5.59, 3.736, 10.585], [0.335, 10.823, 6.123], [8.92, 7.101, 6.429], [8.961, 3.853, 5.412], [5.888, 2.899, 7.795], [4.371, 4.6, 2.799], [4.468, 5.084, 7.666], [10.362, 6.226, 8.91], [2.028, 2.845, 2.099], [0.824, 7.966, 5.273], [8.149, 9.192, 5.417], [2.02, 9.765, 10.864], [8.866, 0.19, 1.285], [6.888, 4.572, 2.619], [6.591, 2.293, 1.548], [3.674, 6.843, 2.019], [4.461, 8.906, 10.972], [7.343, 10.106, 8.49], [6.694, 6.128, 0.684], [6.598, 6.724, 4.205], [5.467, 3.797, 5.27], [10.164, 6.681, 0.37], [7.244, 4.965, 7.079], [6.39, 10.884, 0.235], [8.013, 8.842, 10.864], [3.414, 10.033, 2.797], [5.963, 7.527, 6.845]]}}, "run_times": ["melt and quench on the learned potential PET-MAD-S 1.6 (with VASP's single points, to correct its pressure), 6 runs (102 to 105 atoms): 7,859 to 8,468 s each on 4 vCPUs (AMD EPYC).", "r²SCAN+rVV10 relaxation in VASP, 6 runs (102 to 105 atoms): 538 to 943 s each on 16 vCPUs (AMD EPYC).", "r²SCAN response to a field in VASP, 4 runs (102 to 105 atoms): 1,173 to 2,238 s each on 16 vCPUs (AMD EPYC, Intel Xeon).", "r²SCAN+rVV10 force constants in VASP, 4 runs (102 to 105 atoms): 662 to 1,241 s each on 16 vCPUs (AMD EPYC).", "r²SCAN+rVV10 elastic constants in VASP, 6 runs (102 to 105 atoms): 847 to 1,670 s each on 16 vCPUs (AMD EPYC, Intel Xeon).", "HSE06 levels in VASP, 4 runs (102 to 105 atoms): 222 to 404 s each on 16 vCPUs (AMD EPYC, Intel Xeon).", "r²SCAN optical spectrum in VASP, 4 runs (102 to 105 atoms): 431 to 937 s each on 16 vCPUs (AMD EPYC, Intel Xeon)."]}